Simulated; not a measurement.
{"formula": "Rb2MnBr3Cl", "space_group": "Ama2", "property": "relaxed structure and formation energy", "method": {"name": "r²SCAN+U+rVV10 (U = 1.7 eV on Mn)", "program": "dft", "known_error": "On oxides and halides with a U in our tests, it missed measured formation enthalpies by 0.03 eV per atom and volumes by 2% on average. Its competing phases and elements may have used any of our builds. Put on one zero, their energies agreed within 0.13 meV per atom in nine of ten, but about one magnetic run in fifty ended in another state."}, "notes": ["A learned potential took the relaxation's first steps, and DFT finished it. No distortion of lower symmetry was looked for, except any that an order of spins or orbitals brings, so the crystal may be unstable against one.", "The hull is built from a list of measured and predicted phases of these elements, in the same method. Most of those were relaxed by a learned potential and then loosely by DFT, which in a few left the potential's cell as it was.", "The energies of the metals with a U, and of O₂, F₂ and Cl₂, each have a shift that is fitted to measured formation enthalpies.", "A label such as Rb1 counts that element's sites, in the structure's order.", "The formation energy is relative to bcc Rb, Mn's fitted energy, solid Br₂ and Cl₂'s fitted energy.", "Our list of phases has no other structure of this formula, so none was compared.", "In our tests on five chlorides and bromides, the gap in r²SCAN with a U was up to 1.5 eV too narrow.", "r²SCAN+U+rVV10 can choose the wrong magnetic order, or give one to a crystal that really has none."], "caution": "Some of these results are doubtful; see the notes after them.", "structure": {"cell": {"a": 10.973, "b": 10.905, "c": 8.063}, "sites": [["Rb", "4a", 0, 0, 0], ["Rb", "4b", 0.25, 0.202, 0.4272], ["Mn", "4b", 0.25, 0.2861, 0.9366], ["Br", "4b", 0.25, 0.0782, 0.7981], ["Br", "8c", 0.0595, 0.2983, 0.1114], ["Cl", "4b", 0.25, 0.436, 0.7232]], "relaxed_in": "r²SCAN+U+rVV10 (U = 1.7 eV on Mn)", "before_relaxation": {"source": "a calculated one, made by putting other elements into a structure from the Materials Project or the Crystallography Open Database and relaxing it with the learned potential PET-OMat", "space_group": "Ama2", "cell": {"a": 11.323, "b": 11.505, "c": 8.297}, "sites": [["Rb", "4a", 0, 0, 0], ["Rb", "4b", 0.25, 0.1834, 0.4237], ["Mn", "4b", 0.25, 0.2809, 0.9321], ["Br", "4b", 0.25, 0.0832, 0.8023], ["Br", "8c", 0.0698, 0.288, 0.108], ["Cl", "4b", 0.25, 0.4227, 0.7266]]}}, "values": {"formation_energy_eV_per_atom": -1.749, "energy_above_hull_meV_per_atom": 43, "band_gap_eV": 4.17, "gap_is_direct": true, "least_direct_gap_eV": 4.17, "density_g_per_cm3": 3.45, "volume_Å3_per_atom": 34.46, "magnetic_order": "ferromagnetic", "kind_of_order_is_decided_in_this_method": false, "net_moment_μB_per_formula_unit": 5.0, "dimensions_of_bonding": 3, "is_polar": true, "nearest_neighbours_Å": {"Mn–Cl": 2.37, "Mn–Br": 2.52, "Rb–Br": 3.28}, "neighbours": {"Rb1": "6 Br (2 at 3.30, 2 at 3.44 and 2 at 3.88 Å) and 2 Cl at 3.35 Å", "Rb2": "5 Br (1 at 3.28, 2 at 3.46 and 2 at 3.71 Å) and 2 Cl at 3.33 and 3.49 Å [distorted RbBr₅Cl₂ pentagonal bipyramid; 1 more Br at 4.23 Å]", "Mn": "1 Cl at 2.37 Å and 3 Br (2 at 2.52 and 1 at 2.53 Å) [MnClBr₃ tetrahedron]", "Br1": "1 Mn at 2.53 Å and 3 Rb (1 at 3.28 and 2 at 3.30 Å)", "Br2": "1 Mn at 2.52 Å and 4 Rb at 3.44 to 3.88 Å", "Cl": "1 Mn at 2.37 Å and 4 Rb (1 at 3.33, 2 at 3.35 and 1 at 3.49 Å)"}, "lowest_mixture_of_other_formulas": [{"formula": "Rb4MnBr6", "space_group": "R-3c", "share_of_atoms": 0.419, "formation_energy_eV_per_atom": -1.812, "structure_is_by_analogy": true}, {"formula": "Rb3Mn2Br2Cl5", "space_group": "I4/mmm", "share_of_atoms": 0.343, "formation_energy_eV_per_atom": -1.91, "structure_is_from": "Alexandria"}, {"formula": "RbMnBr3", "space_group": "Pnma", "share_of_atoms": 0.238, "formation_energy_eV_per_atom": -1.585, "structure_is_by_analogy": true}], "energy_above_that_mixture_meV_per_atom": 43}, "notes_on_the_results": {"notes": ["The lowest orders that were compared lie within 1 meV per magnetic atom of each other, so in this method the crystal would order only below about 10 K, if at all, unless other pairs of spins couple more strongly.", "The magnetic order is undecided, since the lowest states are too close to rank with confidence.", "The gap depends on the order: in r²SCAN+U+rVV10 and on the same k-points, another state, with opposed spins and no net moment, has a gap that is 0.22 eV wider.", "Occupations of the d shells' natural orbitals, out of 1 for each spin, with U = 1.7 eV on Mn: Mn, majority 1.00 × 4, 0.99 and minority 0.08, 0.07 × 2, 0.03 × 2.", "The band gap is direct, at Γ. Both edges of the gap belong to the majority spin."]}, "run_times": {"relaxation_and_ground_state": ["The learned potential PET-OMat, first guess at the structure, which DFT may not use (14 atoms): 9 s on 4 vCPUs (AMD EPYC).", "r²SCAN+U+rVV10 single point, 2 runs (14 atoms, spin-polarised): 34 s (32 k-points, light settings) and 37 s (18 k-points) on 4 vCPUs (Intel Xeon).", "r²SCAN+U+rVV10 single point, 8 runs (spin-polarised): from 14 s to 32 s (both of those: 14 atoms, 96 k-points) on 16 vCPUs (Intel Xeon), summing to 2.8 min.", "r²SCAN+U+rVV10 relaxation (14 atoms, 18 k-points, spin-polarised, 6 steps): 28 s on 16 vCPUs (Intel Xeon).", "r²SCAN+U+rVV10 single point with band energies, 2 runs (14 atoms, 96 k-points, spin-polarised): 25 s (bands at 4 k-points) and 48 s (bands at 42 k-points) on 16 vCPUs (Intel Xeon).", "Together these used 77 vCPU-minutes."]}}